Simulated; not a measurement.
{"formula": "NiPt5", "space_group": "P-62m", "property": "electric field gradients and quadrupole couplings", "method": {"name": "r²SCAN", "program": "our DFT code", "known_error": "These runs use our DFT code's usual PAW data, as the ground state did."}, "notes": ["The gradients are for atoms at rest. Vzz is the tensor's principal value of largest size. A coupling is the size of eQVzz/h, for the isotope's tabulated quadrupole moment Q (Stone, IAEA, INDC(NDS)-0833, 2021). A site's number counts its element's sites in the structure's order.", "Spin–orbit coupling is left out, which can move the gradients at and beside Pt. In our tests it moved some heavy elements' by next to nothing, and Bi's in Bi₂Se₃ by over half.", "The gradients are those of the magnetic state, whose order, uneven filling of the orbitals or slight distortion can give a site a gradient or an asymmetry that the structure's symmetry forbids. Where it makes a site's atoms differ, the largest is given. An NQR line leaves out the hyperfine field of that order, which would split it.", "The remaining notes are on the crystal's structure and ground state.", "r²SCAN can give a metal moments that are too large, or that the real one lacks, and can choose the wrong order."], "caution": "Some of these results are doubtful; see the notes after them.", "values": {"sites": {"Ni": {"Vzz_1e21_V_per_m2": 3.1, "asymmetry": 0.0, "isotope": "61Ni", "quadrupole_coupling_size_MHz": 12.1, "highest_NQR_line_MHz": 6.06}, "Pt1": {"Vzz_1e21_V_per_m2": -0.71, "asymmetry": 0.0, "Vzz_axis": "along c"}, "Pt2": {"Vzz_1e21_V_per_m2": 4.09, "asymmetry": 0.48, "Vzz_axis": "at right angles to c (towards a neighbouring Pt)"}}}, "structure": {"cell": {"a": 4.713, "c": 4.621}, "sites": [["Ni", "1a", 0, 0, 0], ["Pt", "2c", "1/3", "2/3", 0], ["Pt", "3g", 0.3328, 0, 0.5]], "relaxed_in": "r²SCAN", "starting_structure": "a calculated one from the Alexandria database"}, "ground_state": {"method": "r²SCAN", "program": "our DFT code", "energy_above_hull_meV_per_atom": 90, "magnetic_order": "ferromagnetic"}, "notes_on_the_results": {"notes": ["At Pt1, a coarser mesh of k-points changes the gradient by 10%.", "By Löwdin's projections in our DFT code, Pt1's d orbitals hold 8.99 electrons, and dxy + dx²−y² − (dxz + dyz)/2 − dz² is +0.01, with z along the axis of Vzz; Pt2's d orbitals hold 8.96 electrons, and dxy + dx²−y² − (dxz + dyz)/2 − dz² is +0.10, with z along the axis of Vzz. These counts move charge from anions to cations, so they compare only between sites with like neighbours, and to about 0.03 electron. A positive imbalance makes Vzz more positive, but uneven p orbitals, which aren't counted, often outweigh it.", "The gradient at Pt1 and Pt2 is what is left of large parts that cancel.", "The gradient at Ni is less sure than the known error says. In our repeats of gradients over 0.3 × 10²¹ V/m² that passed our other checks, our DFT code's and VASP's sizes differed by over a quarter at 17 of 48 sites of Ni, against 4% of the sites of most other elements.", "At Ni, a coarser mesh of k-points may change the gradient by up to a quarter, or by 0.04 × 10²¹ V/m² where it is small.", "We haven't compared a gradient at Pt1 and Pt2 with measurement, so the known error doesn't cover it.", "The remaining notes are on the crystal's structure and ground state.", "Another structure of this formula, one from Alexandria in space group Cmmm, lies 90 meV per atom below the crystal."]}, "run_times": {"this_property": ["Our DFT code, r²SCAN single point with electric field gradients (6 atoms, 5,202 k-points, spin-polarised): 9.6 min on 4 vCPUs (Intel Xeon).", "Our DFT code, r²SCAN single point with electric field gradients on a coarser k-mesh as a check (6 atoms, 14×14×14 k-mesh, spin-polarised): 5.2 min on 4 vCPUs (Intel Xeon).", "Our DFT code, r²SCAN single point (6 atoms, 1,584 k-points, spin-polarised): 3.0 min on 4 vCPUs (Intel Xeon).", "Together these used 71 vCPU-minutes."]}}